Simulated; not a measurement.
{"formula": "C12H19NO3", "space_group": "P1", "property": "electric field gradients and quadrupole couplings", "method": {"name": "r²SCAN+rVV10", "program": "dft", "known_error": "In our tests on 74 crystals, 83 quadrupole couplings of various elements lay typically 10% from the measured ones, and within 25% four times in five, though small ones can be far off."}, "notes": ["The gradients are for atoms at rest. Vzz is the tensor's principal value of largest size. A coupling is the size of eQVzz/h, for the isotope's tabulated quadrupole moment Q (Stone, IAEA, INDC(NDS)-0833, 2021). A site's number counts its element's sites in the structure's order.", "Our tests had no ²H, and no ¹⁴N in a molecule. Where water or a CH₃, NH₃ or NH₄ group turns, a measured coupling is an average, and can be far smaller.", "The remaining notes are on the crystal's structure and ground state.", "In a crystal of molecules, the gap in r²SCAN+rVV10 was typically 35 to 45% narrower than by G₀W₀ in our tests."], "caution": "Some of these results are doubtful; see the notes after them.", "values": {"sites": {"C1": {"Vzz_1e21_V_per_m2": 2.76, "asymmetry": 0.35}, "C2": {"Vzz_1e21_V_per_m2": 0.77, "asymmetry": 0.08}, "C3": {"Vzz_1e21_V_per_m2": 2.73, "asymmetry": 0.29}, "C4": {"Vzz_1e21_V_per_m2": 0.56, "asymmetry": 0.99}, "C5": {"Vzz_1e21_V_per_m2": 3.11, "asymmetry": 0.1}, "C6": {"Vzz_1e21_V_per_m2": 4.04, "asymmetry": 0.33}, "C7": {"Vzz_1e21_V_per_m2": 3.25, "asymmetry": 0.1}, "C8": {"Vzz_1e21_V_per_m2": 3.0, "asymmetry": 0.06}, "C9": {"Vzz_1e21_V_per_m2": 3.57, "asymmetry": 0.09}, "C10": {"Vzz_1e21_V_per_m2": 0.86, "asymmetry": 0.49}, "C11": {"Vzz_1e21_V_per_m2": 2.95, "asymmetry": 0.16}, "C12": {"Vzz_1e21_V_per_m2": 2.76, "asymmetry": 0.1}, "C13": {"Vzz_1e21_V_per_m2": 2.78, "asymmetry": 0.2}, "C14": {"Vzz_1e21_V_per_m2": 2.9, "asymmetry": 0.31}, "C15": {"Vzz_1e21_V_per_m2": 2.82, "asymmetry": 0.31}, "C16": {"Vzz_1e21_V_per_m2": 2.85, "asymmetry": 0.23}, "C17": {"Vzz_1e21_V_per_m2": 3.2, "asymmetry": 0.23}, "C18": {"Vzz_1e21_V_per_m2": 2.69, "asymmetry": 0.17}, "C19": {"Vzz_1e21_V_per_m2": 3.36, "asymmetry": 0.06}, "C20": {"Vzz_1e21_V_per_m2": 3.05, "asymmetry": 0.12}, "C21": {"Vzz_1e21_V_per_m2": 3.07, "asymmetry": 0.05}, "C22": {"Vzz_1e21_V_per_m2": 3.97, "asymmetry": 0.29}, "C23": {"Vzz_1e21_V_per_m2": 3.06, "asymmetry": 0.04}, "C24": {"Vzz_1e21_V_per_m2": 0.62, "asymmetry": 0.47}, "H1": {"Vzz_1e21_V_per_m2": 2.83, "asymmetry": 0.03, "isotope": "2H", "quadrupole_coupling_size_MHz": 0.196, "highest_NQR_line_MHz": 0.148}, "H2": {"Vzz_1e21_V_per_m2": 2.77, "asymmetry": 0.03, "isotope": "2H", "quadrupole_coupling_size_MHz": 0.192, "highest_NQR_line_MHz": 0.145}, "H3": {"Vzz_1e21_V_per_m2": 2.75, "asymmetry": 0.08, "isotope": "2H", "quadrupole_coupling_size_MHz": 0.19, "highest_NQR_line_MHz": 0.146}, "H4": {"Vzz_1e21_V_per_m2": 1.78, "asymmetry": 0.06, "isotope": "2H", "quadrupole_coupling_size_MHz": 0.123, "highest_NQR_line_MHz": 0.094}, "H5": {"Vzz_1e21_V_per_m2": 2.79, "asymmetry": 0.03, "isotope": "2H", "quadrupole_coupling_size_MHz": 0.193, "highest_NQR_line_MHz": 0.146}, "H6": {"Vzz_1e21_V_per_m2": 2.78, "asymmetry": 0.03, "isotope": "2H", "quadrupole_coupling_size_MHz": 0.192, "highest_NQR_line_MHz": 0.146}, "H7": {"Vzz_1e21_V_per_m2": 2.81, "asymmetry": 0.03, "isotope": "2H", "quadrupole_coupling_size_MHz": 0.194, "highest_NQR_line_MHz": 0.147}, "H8": {"Vzz_1e21_V_per_m2": 2.69, "asymmetry": 0.04, "isotope": "2H", "quadrupole_coupling_size_MHz": 0.186, "highest_NQR_line_MHz": 0.141}, "H9": {"Vzz_1e21_V_per_m2": 2.86, "asymmetry": 0.06, "isotope": "2H", "quadrupole_coupling_size_MHz": 0.198, "highest_NQR_line_MHz": 0.151}, "H10": {"Vzz_1e21_V_per_m2": 2.77, "asymmetry": 0.06, "isotope": "2H", "quadrupole_coupling_size_MHz": 0.191, "highest_NQR_line_MHz": 0.146}, "H11": {"Vzz_1e21_V_per_m2": 2.91, "asymmetry": 0.17, "isotope": "2H", "quadrupole_coupling_size_MHz": 0.201, "highest_NQR_line_MHz": 0.16}, "H12": {"Vzz_1e21_V_per_m2": 2.83, "asymmetry": 0.04, "isotope": "2H", "quadrupole_coupling_size_MHz": 0.196, "highest_NQR_line_MHz": 0.149}, "H13": {"Vzz_1e21_V_per_m2": 2.07, "asymmetry": 0.03, "isotope": "2H", "quadrupole_coupling_size_MHz": 0.143, "highest_NQR_line_MHz": 0.108}, "H14": {"Vzz_1e21_V_per_m2": 2.84, "asymmetry": 0.04, "isotope": "2H", "quadrupole_coupling_size_MHz": 0.196, "highest_NQR_line_MHz": 0.149}, "H15": {"Vzz_1e21_V_per_m2": 2.76, "asymmetry": 0.07, "isotope": "2H", "quadrupole_coupling_size_MHz": 0.19, "highest_NQR_line_MHz": 0.146}, "H16": {"Vzz_1e21_V_per_m2": 2.89, "asymmetry": 0.05, "isotope": "2H", "quadrupole_coupling_size_MHz": 0.2, "highest_NQR_line_MHz": 0.152}, "H17": {"Vzz_1e21_V_per_m2": 2.89, "asymmetry": 0.05, "isotope": "2H", "quadrupole_coupling_size_MHz": 0.2, "highest_NQR_line_MHz": 0.153}, "H18": {"Vzz_1e21_V_per_m2": 2.85, "asymmetry": 0.07, "isotope": "2H", "quadrupole_coupling_size_MHz": 0.197, "highest_NQR_line_MHz": 0.151}, "H19": {"Vzz_1e21_V_per_m2": 2.82, "asymmetry": 0.05, "isotope": "2H", "quadrupole_coupling_size_MHz": 0.195, "highest_NQR_line_MHz": 0.148}, "H20": {"Vzz_1e21_V_per_m2": 2.56, "asymmetry": 0.04, "isotope": "2H", "quadrupole_coupling_size_MHz": 0.177, "highest_NQR_line_MHz": 0.134}, "H21": {"Vzz_1e21_V_per_m2": 2.89, "asymmetry": 0.06, "isotope": "2H", "quadrupole_coupling_size_MHz": 0.199, "highest_NQR_line_MHz": 0.153}, "H22": {"Vzz_1e21_V_per_m2": 1.88, "asymmetry": 0.07, "isotope": "2H", "quadrupole_coupling_size_MHz": 0.13, "highest_NQR_line_MHz": 0.1}, "H23": {"Vzz_1e21_V_per_m2": 2.89, "asymmetry": 0.06, "isotope": "2H", "quadrupole_coupling_size_MHz": 0.2, "highest_NQR_line_MHz": 0.153}, "H24": {"Vzz_1e21_V_per_m2": 2.65, "asymmetry": 0.05, "isotope": "2H", "quadrupole_coupling_size_MHz": 0.183, "highest_NQR_line_MHz": 0.14}, "H25": {"Vzz_1e21_V_per_m2": 2.89, "asymmetry": 0.07, "isotope": "2H", "quadrupole_coupling_size_MHz": 0.2, "highest_NQR_line_MHz": 0.153}, "H26": {"Vzz_1e21_V_per_m2": 2.8, "asymmetry": 0.06, "isotope": "2H", "quadrupole_coupling_size_MHz": 0.193, "highest_NQR_line_MHz": 0.148}, "H27": {"Vzz_1e21_V_per_m2": 2.82, "asymmetry": 0.05, "isotope": "2H", "quadrupole_coupling_size_MHz": 0.195, "highest_NQR_line_MHz": 0.149}, "H28": {"Vzz_1e21_V_per_m2": 2.84, "asymmetry": 0.04, "isotope": "2H", "quadrupole_coupling_size_MHz": 0.196, "highest_NQR_line_MHz": 0.149}, "H29": {"Vzz_1e21_V_per_m2": 3.03, "asymmetry": 0.18, "isotope": "2H", "quadrupole_coupling_size_MHz": 0.209, "highest_NQR_line_MHz": 0.166}, "H30": {"Vzz_1e21_V_per_m2": 2.8, "asymmetry": 0.06, "isotope": "2H", "quadrupole_coupling_size_MHz": 0.194, "highest_NQR_line_MHz": 0.148}, "H31": {"Vzz_1e21_V_per_m2": 2.77, "asymmetry": 0.01, "isotope": "2H", "quadrupole_coupling_size_MHz": 0.191, "highest_NQR_line_MHz": 0.144}, "H32": {"Vzz_1e21_V_per_m2": 2.81, "asymmetry": 0.02, "isotope": "2H", "quadrupole_coupling_size_MHz": 0.194, "highest_NQR_line_MHz": 0.147}, "H33": {"Vzz_1e21_V_per_m2": 2.01, "asymmetry": 0.05, "isotope": "2H", "quadrupole_coupling_size_MHz": 0.139, "highest_NQR_line_MHz": 0.106}, "H34": {"Vzz_1e21_V_per_m2": 2.84, "asymmetry": 0.06, "isotope": "2H", "quadrupole_coupling_size_MHz": 0.197, "highest_NQR_line_MHz": 0.15}, "H35": {"Vzz_1e21_V_per_m2": 2.88, "asymmetry": 0.04, "isotope": "2H", "quadrupole_coupling_size_MHz": 0.199, "highest_NQR_line_MHz": 0.151}, "H36": {"Vzz_1e21_V_per_m2": 2.81, "asymmetry": 0.07, "isotope": "2H", "quadrupole_coupling_size_MHz": 0.194, "highest_NQR_line_MHz": 0.149}, "H37": {"Vzz_1e21_V_per_m2": 2.53, "asymmetry": 0.05, "isotope": "2H", "quadrupole_coupling_size_MHz": 0.175, "highest_NQR_line_MHz": 0.133}, "H38": {"Vzz_1e21_V_per_m2": 2.61, "asymmetry": 0.05, "isotope": "2H", "quadrupole_coupling_size_MHz": 0.18, "highest_NQR_line_MHz": 0.138}, "O1": {"Vzz_1e21_V_per_m2": -12.5, "asymmetry": 0.5, "isotope": "17O", "quadrupole_coupling_size_MHz": 7.73, "highest_NQR_line_MHz": 2.22}, "O2": {"Vzz_1e21_V_per_m2": -11.5, "asymmetry": 0.73, "isotope": "17O", "quadrupole_coupling_size_MHz": 7.13, "highest_NQR_line_MHz": 1.97}, "O3": {"Vzz_1e21_V_per_m2": 16.3, "asymmetry": 0.92, "isotope": "17O", "quadrupole_coupling_size_MHz": 10.1, "highest_NQR_line_MHz": 2.71}, "O4": {"Vzz_1e21_V_per_m2": -11.8, "asymmetry": 0.64, "isotope": "17O", "quadrupole_coupling_size_MHz": 7.33, "highest_NQR_line_MHz": 2.06}, "O5": {"Vzz_1e21_V_per_m2": -12.2, "asymmetry": 0.6, "isotope": "17O", "quadrupole_coupling_size_MHz": 7.56, "highest_NQR_line_MHz": 2.14}, "O6": {"Vzz_1e21_V_per_m2": 16.4, "asymmetry": 0.96, "isotope": "17O", "quadrupole_coupling_size_MHz": 10.1, "highest_NQR_line_MHz": 2.7}, "N1": {"Vzz_1e21_V_per_m2": 3.36, "asymmetry": 0.96, "Vzz_axis": "at 90° to the line to its nearest atom, an H", "isotope": "14N", "quadrupole_coupling_size_MHz": 1.66, "highest_NQR_line_MHz": 1.64}, "N2": {"Vzz_1e21_V_per_m2": 3.43, "asymmetry": 0.94, "Vzz_axis": "at 89° to the line to its nearest atom, an H", "isotope": "14N", "quadrupole_coupling_size_MHz": 1.69, "highest_NQR_line_MHz": 1.67}}}, "structure": {"cell": {"a": 5.873, "b": 10.498, "c": 11.197, "alpha": 109.56, "beta": 103.11, "gamma": 104.65}, "sites": [["C", "1a", 0, 0, 0], ["C", "1a", 0.0035, 0.6617, 0.7322], ["C", "1a", 0.0801, 0.996, 0.1369], ["C", "1a", 0.0974, 0.1149, 0.5111], ["C", "1a", 0.0801, 0.0972, 0.8398], ["C", "1a", 0.1145, 0.4035, 0.3383], ["C", "1a", 0.1362, 0.8584, 0.127], ["C", "1a", 0.1604, 0.0916, 0.9643], ["C", "1a", 0.2054, 0.7215, 0.2683], ["C", "1a", 0.356, 0.8538, 0.0791], ["C", "1a", 0.4515, 0.4743, 0.9306], ["C", "1a", 0.4637, 0.4675, 0.8062], ["C", "1a", 0.6078, 0.4277, 1.0057], ["C", "1a", 0.635, 0.4158, 0.7559], ["C", "1a", 0.6535, 0.4135, 0.6222], ["C", "1a", 0.6777, 0.9199, 0.785], ["C", "1a", 0.743, 0.5682, 0.6309], ["C", "1a", 0.7598, 0.9122, 0.9081], ["C", "1a", 0.7679, 0.6912, 0.4752], ["C", "1a", 0.7746, 0.373, 0.9547], ["C", "1a", 0.7881, 0.3676, 0.8306], ["C", "1a", 0.8295, 0.0143, 0.428], ["C", "1a", 0.8374, 0.0132, 0.7507], ["C", "1a", 0.8544, 0.2897, 0.2632], ["H", "1a", 0.0182, 0.6511, 0.827], ["H", "1a", 0.044, 0.7758, 0.753], ["H", "1a", 0.0371, 0.6317, 0.1943], ["H", "1a", 0.044, 0.8784, 0.2999], ["H", "1a", 0.1087, 0.2162, 0.5862], ["H", "1a", 0.1434, 0.6269, 0.6946], ["H", "1a", 0.1957, 0.0612, 0.5612], ["H", "1a", 0.1944, 0.1371, 0.4435], ["H", "1a", 0.2073, 0.1693, 0.8138], ["H", "1a", 0.2186, 0.7267, 0.3685], ["H", "1a", 0.2741, 0.2058, 0.2457], ["H", "1a", 0.3165, 0.8621, 0.9829], ["H", "1a", 0.3607, 0.9422, 0.3302], ["H", "1a", 0.3937, 0.7545, 0.0666], ["H", "1a", 0.3721, 0.7078, 0.2481], ["H", "1a", 0.3479, 0.159, 0.0348], ["H", "1a", 0.3151, 0.5123, 0.9677], ["H", "1a", 0.3344, 0.4986, 0.7461], ["H", "1a", 0.5233, 0.9455, 0.1512], ["H", "1a", 0.4645, 0.3576, 0.546], ["H", "1a", 0.4884, 0.8532, 0.7158], ["H", "1a", 0.5635, 0.4797, 0.4213], ["H", "1a", 0.5937, 0.4312, 0.1016], ["H", "1a", 0.6061, 0.6171, 0.6544], ["H", "1a", 0.6358, 0.8381, 0.9336], ["H", "1a", 0.6204, 0.73, 0.4968], ["H", "1a", 0.7521, 0.6682, 0.371], ["H", "1a", 0.7122, 0.3386, 0.2521], ["H", "1a", 0.739, 0.2415, 0.5371], ["H", "1a", 0.7716, 0.0216, 0.656], ["H", "1a", 0.8109, 0.2287, 0.3225], ["H", "1a", 0.8385, 0.2146, 0.1642], ["H", "1a", 0.8833, 0.5218, 0.4722], ["H", "1a", 0.8944, 0.3336, 1.0106], ["H", "1a", 0.9175, 0.325, 0.7903], ["H", "1a", 0.9506, 0.773, 0.5412], ["H", "1a", 0.922, -0.0071, 0.1745], ["H", "1a", 0.9672, 0.7635, 0.0602], ["O", "1a", 0.1469, 0.5175, 0.4355], ["O", "1a", 0.2922, 0.3759, 0.3004], ["O", "1a", 0.2976, 0.1122, 0.2308], ["O", "1a", 0.6531, 0.0556, 0.4516], ["O", "1a", 0.7951, 0.8933, 0.3381], ["O", "1a", 0.8196, 0.3482, 0.5798], ["N", "1a", 0.1897, 0.8585, 0.2642], ["N", "1a", 0.7375, 0.556, 0.4938]], "relaxed_in": "r²SCAN+rVV10", "starting_structure": "a measured one from the Crystallography Open Database"}, "ground_state": {"method": "r²SCAN+rVV10", "program": "dft", "energy_above_hull_meV_per_atom": 118, "magnetic_order": "none"}, "notes_on_the_results": {"notes": ["By Löwdin's projections, N1's p orbital along the axis of Vzz holds 1.20 electrons, and the two across it 1.38 each on average; N2's p orbital along the axis of Vzz holds 1.20 electrons, and the two across it 1.38 each on average. These counts move charge from anions to cations, so they compare only between sites with like neighbours, and to about 0.03 electron. In our tests an imbalance of under 0.2 electron followed the gradient poorly.", "Where the asymmetry is near 1, Vzz's sign and axis say little.", "The remaining notes are on the crystal's structure and ground state.", "Its volume ends 6% smaller than in the measured structure from which it began. The calculation leaves out thermal and zero-point expansion."]}, "run_times": {"this_property": ["r²SCAN+rVV10 single point with electric field gradients (70 atoms, 80 k-points): 30 s on 16 vCPUs (AMD EPYC).", "r²SCAN+rVV10 single point (70 atoms, 80 k-points): 85 s on 16 vCPUs (Intel Xeon).", "Together these used 31 vCPU-minutes."]}}